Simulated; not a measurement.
{"formula": "RuCuP", "space_group": "Pmn2_1", "property": "Mössbauer parameters", "of": {"nucleus": "99Ru"}, "method": {"name": "r²SCAN", "program": "dft", "known_error": "In our tests its isomer shifts missed 11 measured ones by 0.06 mm/s on average, of a range of 1.9."}, "notes": ["The parameters are for atoms at rest. Velocities are for the γ ray of 89.4 keV. The coupling is eQVzz, for the excited level's tabulated quadrupole moment Q of +231 mb (Stone, IAEA, INDC(NDS)-0833, 2021).", "The isomer shift is against Ru metal, from the density at the nucleus by a straight line that is fitted to the measured shifts of 11 sites. Four of those are complex ions, which we calculated in salts of our own choice. We haven't compared this nucleus's calculated couplings with measured ones."], "values": {"sites": {"Ru": {"isomer_shift_mm_per_s": -0.47, "quadrupole_coupling_mm_per_s": -0.26, "Vzz_1e21_V_per_m2": -3.33, "asymmetry": 0.18, "Vzz_axis": "towards a neighbouring P"}}}, "structure": {"cell": {"a": 3.689, "b": 5.347, "c": 4.248}, "sites": [["Ru", "2a", 0, 0.0402, 0], ["Cu", "2a", 0, 0.5932, 0.266], ["P", "2a", 0, 0.2203, 0.4908]], "relaxed_in": "r²SCAN", "starting_structure": "a calculated one from the Alexandria database"}, "ground_state": {"method": "r²SCAN", "program": "dft", "energy_above_hull_meV_per_atom": 44, "magnetic_order": "none"}, "notes_on_the_results": {"notes": ["By Löwdin's projections, Ru's d orbitals hold 7.55 electrons, and dxy + dx²−y² − (dxz + dyz)/2 − dz² is +0.11, with z along the axis of Vzz. These counts move charge from anions to cations, so they compare only between sites with like neighbours, and to about 0.03 electron. A positive imbalance makes Vzz more positive, but uneven p orbitals, which aren't counted, often outweigh it."]}, "run_times": {"this_property": ["r²SCAN single point with electric field gradients (6 atoms, 4,576 k-points): 22 s on 16 vCPUs (AMD EPYC).", "r²SCAN single point with electric field gradients (6 atoms, 2,288 k-points): 58 s on 4 vCPUs (Intel Xeon).", "r²SCAN single point (6 atoms, 1,080 k-points): 45 s on 4 vCPUs (Intel Xeon).", "Together these used 13 vCPU-minutes."]}}